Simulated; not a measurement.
{"formula": "Na3BP2", "space_group": "P2_1/c", "property": "point defect", "of": {"defect": "C on P's site", "site": ["P", "4e", 0.4475, 0.0605, 0.732]}, "method": {"name": "r²SCAN supercell at one k-point, searched from several starting structures in PBEsol, corrected for its size, and set against HSE06's band edges", "program": "VASP 6.6.1, with our DFT code for the band edges and the permittivity, and pydefect 0.10.1 for the correction", "known_error": "Twenty-four acceptors' levels were 0.26 eV from measured ones on average, and mostly too deep, and localised holes were up to 0.8 eV too deep; formation energies were 0.5 eV off for Schottky and Frenkel pairs, nearly all in halides, and a like calculation of neutral oxygen vacancies was 0.8 eV off."}, "notes": ["The remaining notes are on the crystal's structure and ground state.", "The gap in r²SCAN is typically 20 to 30% too narrow, by our tests."], "caution": "Some of these results are doubtful; see the notes after them.", "structure": {"cell": {"a": 6.97, "b": 9.227, "c": 9.112, "beta": 110.91}, "sites": [["Na", "4e", 0.2226, 0.0258, 0.3898], ["Na", "4e", 0.2417, 0.0676, 0.9761], ["Na", "4e", 0.2628, 0.7144, 0.1823], ["B", "4e", 0.226, 0.1715, 0.6821], ["P", "4e", 0.002, 0.7241, 0.3644], ["P", "4e", 0.4475, 0.0605, 0.732]], "relaxed_in": "r²SCAN", "starting_structure": "a measured one from the Crystallography Open Database"}, "values": {"host_band_gap_eV": 2.61, "stable_charges": [0, -1], "further_charges_may_be_stable": true, "transition_levels": [{"charges": "0/-1", "above_valence_band_eV": 1.14, "below_conduction_band_eV": 1.47, "kind": "hole localised at the defect"}], "formation_energy_with_fermi_level_at_valence_band_top_eV": {"0": 2.14, "-1": 3.28}, "formation_energy_with_fermi_level_in_mid_gap_eV": 1.97, "growth_for_these_energies": {"favours_the_defect": "most", "chemical_potentials_from_elements_at_0_K_eV": {"C": -0.07, "P": -0.71}, "in_equilibrium_with": ["the phases into which the crystal would decompose, in its place", "solid BP from the Materials Project", "solid Na₃P from the Materials Project", "solid B₆P from the Materials Project", "solid NaBC₅ from our own calculations"]}, "unpaired_electrons": {"0": 1, "-1": 0}, "capture_of_a_carrier": {"charge_before": 0, "captures": "electron", "zero_phonon_line_eV": 1.47, "relaxation_energy_eV": 0.51, "mean_phonon_energy_meV": 38, "huang_rhys_factor": 13.6, "classical_barrier_to_nonradiative_capture_eV": 0.44, "emission_peak_if_radiative_eV": 0.95, "emission_width_at_300_K_eV": 0.41}}, "ground_state": {"method": "r²SCAN", "program": "our DFT code", "energy_above_hull_meV_per_atom": 6, "magnetic_order": "none"}, "notes_on_the_results": {"notes": ["Charges from +1 to −1 were calculated, in a supercell of 72 atoms whose images lie 11.6 Å apart. There, at one mean-value k-point, away from Γ, VASP relaxed ten defect structures with PBEsol, and then, with r²SCAN, the best at each charge that the defect held. A relaxation stops, often at its first step in the second functional, once it is predicted to gain under 4 meV more in the first or 8 meV in the second, and that gain is counted. One that runs out of steps may have up to 50 meV left. The size correction (after Kumagai and Oba) uses a static permittivity of 7.0 to 12.3 by axis. Of two sites it is on the one that is lowest at a charge of −1, by 0.08 eV in PBEsol. Its other charges were started only there, and on another site its levels may differ.", "Aligned by the mean electrostatic potential, HSE06's valence-band top lies 0.24 eV below r²SCAN's, and its conduction-band bottom 0.06 eV above r²SCAN's, whose gap is 2.31 eV with the supercell's settings. Unless it is said below, a deep level stays put while those edges move, so its depth changes by that edge's shift.", "At the level (0/−1) the hole is localised on and around one C (one with 1 B and 6 Na neighbours). Its energy is taken from the orbital that it empties, in the distorted cell with that orbital filled, since r²SCAN would spread it out, and moves with the valence-band top from r²SCAN to HSE06. It isn't known whether the defect can turn positive, since no starting structure put a second hole into the first one's distortion.", "At a charge of −1, it has 1 B at 1.39 Å, where P had 1 B at 1.77 Å. At a charge of 0 the defect has the localised hole. 40% of its orbital is on one C, with 37% on one P and 7% on one B nearby. The C's bond to B, of 1.39 Å, hardly changes, and its 6 bonds to Na, of 2.48 to 2.94 Å, lengthen by between 0.04 and 0.16 Å. Farther out, one Na at 5.78 Å moves most, by 0.49 Å inwards.", "These energies put the crystal 6 meV per atom above its competing phases of other formulas, which is within the functional's error, so it is taken as level with them, which narrows the chemical potentials' range or fixes them.", "At a charge of 0 the defect can capture an electron from the conduction-band bottom, which frees 1.47 eV. The atoms then move, by 3.7 amu^½ Å in mass-weighted distance, and give 0.51 eV to phonons, so the emission peaks at 0.95 eV. Of that relaxation, 0.21 eV is the correction for the cell's size, mostly for the ions' polarisation beyond it. The motion and its forces are only those within the cell. By the forces that set off that motion, the phonons' mean energy is 38 meV, and so the Huang–Rhys factor is 14. That makes the band 0.33 eV wide at half its height in the cold, and 0.41 eV at 300 K. The two states' parabolas cross 0.44 eV up, which is the classical barrier to capture without light. Any error in HSE06's gap passes into these energies. Stiff modes rule the phonons' mean energy, so the Huang–Rhys factor is a lower bound. The electron is taken from its band's edge, though by this method it first traps itself in this crystal, by perhaps 0.22 eV, which would lower the zero-phonon line by as much. In our tests in GaN, this method's emission peaks were 0.15 to 0.9 eV too low.", "These further numbers aren't settled. A state at a charge of +1 isn't counted, since this method can't put a further, loosely held hole on the same footing as the trapped first one. If it is counted, then by r²SCAN's own states, at +1, 0 and −1, without the trapped one, (+1/0) lies 0.09 eV above the valence-band top.", "Only the nearest neighbours are listed, so longer bonds may be left out. HSE06 often makes so wide a gap too narrow, by a few tenths of an eV or, in the widest, by over 2 eV, so levels may lie further from one edge or both than is given, and one just inside the true gap may be missed. The edges' error also passes into the formation energies of charged states, and of those with a shallow or localised carrier.", "The remaining notes are on the crystal's structure and ground state.", "An estimate puts this formula's other structure higher. It rests on a stored DFT result in our DFT code's r²SCAN+rVV10, shifted by a fit to the scale of our DFT code's r²SCAN. Only the shift depends on a structure that a learned potential relaxed."]}, "run_times": {"this_property": ["Our DFT code, r²SCAN single point (24 atoms, 20 k-points): 23 s on 4 vCPUs (AMD EPYC 7R43).", "Our DFT code, HSE06 single point with band energies (24 atoms, 20 k-points, bands at 4 k-points): 3.0 min on 32 vCPUs (Intel Xeon).", "Our DFT code, r²SCAN single point with band energies (24 atoms, 40 k-points, bands at 4 k-points): 9 s on 16 vCPUs (AMD EPYC).", "Our DFT code, r²SCAN DFPT Γ-point phonons, permittivity and Born charges with their ground state (24 atoms, 24 k-points, further k-points of its own for the field's response): 60 s on 16 vCPUs (AMD EPYC).", "pydefect, finite-size charge corrections, 14 runs: 2 to 3 s each on 4 vCPUs (AMD EPYC), summing to 32 s.", "Its runs, timed or not, include those on the perfect crystal, and any on an element, but not those behind its hull of competing phases."]}}